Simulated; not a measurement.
{"material": "amorphous B₅₉H₂₇N₁₄ at 2.428 g/cm³", "nominal_atomic_percent": {"B": 59.0, "H": 27.0, "N": 14.0}, "how_its_cells_were_made": "Learned potentials (NEPs) cooled 6 melts of about 122 atoms (starting temperature 3000 to 3700 K) at 6.6 to 120 K/ps, at the stated density. Of several coolings of each, the amorphous one of lowest energy was annealed by the learned potential PET-MAD. The amorphous ones were 6 from NEP89. VASP, in r²SCAN+rVV10 without spin, then relaxed each glass's atoms at 0 K. Springs hindered gas molecules from forming while it was hot. The density is an input. So fast a quench leaves far more dangling bonds than a real film has, and the composition may really crystallise or unmix.", "caution": "Some of these results are doubtful; see the notes after them.", "cell": "Number 5 of 6. One cell's values scatter about the glass's.", "atoms_in_the_cell": {"B": 72, "H": 33, "N": 17}, "structure": {"method": "A learned potential's quench, last relaxed in r²SCAN+rVV10 by our DFT code.", "cubic_cell_side_angstrom": 8.954, "positions_angstrom": {"B": [[0.38, 2.87, 6.25], [5.94, 5.1, 7.73], [1.65, 3.67, 0.43], [4.41, 8.91, 5.72], [6.41, 8.41, 2.1], [3.97, 1.58, 5.2], [0.45, 2.41, 8.91], [1.8, 7.91, 5.76], [8.87, 0.26, 7.36], [2.63, 0.68, 2.04], [5.55, 4.98, 0.47], [0.1, 6.67, 8.17], [1.02, 7.09, 1.63], [3.48, 1.02, 6.73], [4.03, 5.85, 5.76], [1.69, 0.45, 6.59], [8.43, 6.36, 1.67], [2.53, 7.93, 4.16], [7.25, 4.75, 8.87], [2.05, 4.59, 4.85], [8.53, 5.38, 3.97], [5.16, 8.13, 3.31], [0.74, 1.69, 7.43], [6.68, 4.2, 4.76], [2.5, 1.78, 4.18], [0.78, 6.63, 5.68], [3.01, 3.52, 7.93], [2.34, 3.8, 1.99], [6.43, 0.56, 7.2], [3.71, 4.84, 2.51], [2.73, 2.23, 2.62], [3.62, 8.37, 2.65], [4.78, 1.6, 0.77], [3.24, 4.04, 5.97], [1.49, 0.37, 4.79], [1.99, 5.02, 8.34], [2.31, 0.49, 0.36], [4.52, 3.24, 5.15], [5.32, 3.23, 0.8], [7.64, 0.14, 4.92], [5.53, 6.37, 6.78], [1.68, 6.55, 0.12], [4.09, 3.13, 2.06], [5.15, 2.34, 8.33], [3.54, 5.05, 7.45], [7.19, 4.04, 2.42], [4.82, 7.7, 1.67], [4.74, 3.95, 8.21], [1.72, 3.13, 5.36], [3.46, 7.44, 5.52], [3.79, 8.89, 0.99], [3.96, 6.81, 7.28], [2.28, 1.65, 5.71], [3.7, 4.85, 4.4], [2.84, 7.86, 8.53], [4.78, 3.87, 3.43], [5.16, 0.64, 4.13], [2.08, 7.96, 2.6], [1.53, 6.6, 3.3], [2.0, 2.07, 8.55], [8.27, 4.78, 6.49], [4.24, 2.23, 3.63], [1.11, 8.13, 0.14], [3.58, 1.81, 8.17], [1.13, 8.94, 1.62], [4.52, 6.08, 1.13], [3.03, 8.34, 6.88], [2.25, 5.07, 3.28], [3.32, 6.21, 8.86], [6.26, 3.26, 7.0], [5.51, 0.04, 0.72], [1.58, 3.35, 3.51]], "H": [[7.09, 8.24, 8.54], [7.38, 2.07, 8.95], [8.67, 7.42, 4.09], [6.41, 6.42, 1.93], [8.35, 2.63, 5.62], [5.97, 5.49, 3.38], [7.32, 7.97, 4.65], [6.3, 7.12, 6.26], [0.44, 3.04, 3.35], [6.91, 1.51, 3.52], [0.35, 4.03, 6.79], [7.84, 6.72, 6.52], [7.9, 1.41, 6.29], [1.42, 5.04, 7.33], [6.55, 1.98, 5.02], [8.93, 1.63, 4.24], [5.54, 8.84, 6.2], [7.56, 2.94, 2.81], [7.18, 0.32, 2.4], [4.93, 1.31, 3.02], [0.04, 0.35, 3.3], [7.25, 6.66, 0.07], [1.54, 5.51, 5.6], [4.18, 6.0, 2.37], [5.58, 7.75, 7.96], [0.28, 4.52, 2.26], [7.94, 2.16, 1.58], [0.21, 0.62, 1.93], [5.32, 5.7, 5.67], [7.16, 7.0, 3.24], [5.35, 7.14, 3.98], [8.22, 0.84, 0.63], [0.36, 3.75, 0.08]], "N": [[6.14, 4.49, 3.43], [8.85, 8.17, 8.3], [0.04, 0.6, 4.29], [7.71, 0.4, 6.41], [6.27, 1.9, 7.53], [7.93, 4.73, 5.03], [0.29, 6.6, 4.23], [8.37, 5.01, 2.53], [8.03, 6.02, 0.2], [8.72, 6.22, 6.74], [5.91, 3.47, 5.61], [7.28, 4.27, 7.48], [8.17, 1.86, 0.63], [7.18, 7.05, 2.22], [6.13, 8.56, 8.33], [6.64, 3.97, 1.04], [6.6, 1.15, 4.42]]}}, "density": {"method": "It's an input.", "g_per_cm3": 2.43}, "pressure": {"method": "The static pressure at that density, in r²SCAN+rVV10 by our DFT code.", "known_error": "It was within 1.5 GPa of VASP's in 19 films. It depends on the quench, and isn't a prediction of a deposited film's stress.", "caution": "Some of these results are doubtful; see the notes after them.", "gpa": 20.4, "notes_on_the_results": {"caution": ["At this density the quenched network is strongly compressed, so the values below aren't those of a film that is free of stress."]}}, "thermal_conductivity": {"method": "Calculated by the harmonic theory of Allen and Feldman, in r²SCAN+rVV10 without spin, by our plane-wave PAW DFT code. That relaxed the cell's atoms again at its volume, to 0.003 eV/Å, and found its force constants by perturbation theory, at 500 eV and the k-point (¼, ¼, ¼). They were interpolated to 4×4×4 wavevectors. The long-ranged forces of the Born charges are left out in this cell, and the levels there are smeared by 0.05 eV. A mode's diffusivity sums its couplings to the others by the heat flux, and we gave that sum's delta function a Gaussian's standard deviation of 2.3 meV, which is four spacings of the lower half of the modes. The modes have Bose–Einstein statistics, and the structure is frozen at every temperature. Anharmonicity, the long free paths of sound waves, any electrons' heat and a film's interfaces are left out.", "known_error": "It failed its check, and can read far too low. For 17 films of silicon nitride, silicon and carbon at room temperature, it gave a median 0.7 of the measured value, and 0.4 to 1.0 for eight in ten. It told them apart no better than one constant does. Hydrogenated silicon came out at a third of the measured value, and a bulk diamond-like carbon at under a tenth. Three carbon films read 0.8 to 1.5 at room temperature, and 0.4 to 0.9 at 100 K.", "cautions": ["Some of these results are doubtful; see the notes after them."], "at_300_k_w_per_m_k": 1.52, "along_x_y_and_z_at_300_k_w_per_m_k": [1.46, 1.43, 1.69], "by_temperature_w_per_m_k": {"100 K": 0.439, "150 K": 0.773, "200 K": 1.07, "250 K": 1.32, "300 K": 1.52, "400 K": 1.8, "500 K": 1.98, "600 K": 2.09}, "notes_on_the_results": {"cautions": ["In this cell, halving or doubling the Gaussian changes the value at 300 K by 12%.", "In this cell, halving or doubling the Gaussian changes the value at 100 K by 33%.", "Its response to a field was very uneven, or off by over 10% by the program's estimate, so it was run again without the field."]}}, "notes_on_the_results": {"caution": ["Some or all of this glass's cells have partly unmixed, into domains about as wide as a cell. So the values can depend on the cell's size, and needn't be a uniform glass's."]}, "run_times": ["r²SCAN+rVV10 relaxation, perturbation theory with a field and Allen–Feldman sums in our DFT code (122 atoms): 413 s on 16 vCPUs (AMD EPYC).", "r²SCAN+rVV10 relaxation, perturbation theory and Allen–Feldman sums in our DFT code (122 atoms): 375 s on 16 vCPUs (AMD EPYC)."]}